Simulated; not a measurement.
{"formula": "Nb3VS8", "space_group": "R-3m", "property": "electric field gradients and quadrupole couplings", "method": {"name": "r²SCAN+rVV10", "program": "dft", "known_error": "In our tests on 74 crystals, none a known magnet or with a U, 83 quadrupole couplings lay typically 10% from the measured ones, but small ones can be far off, and in four salts with nearly degenerate d orbitals Fe's Mössbauer splittings were mostly 1.6 to 3 times too large."}, "notes": ["The gradients are for atoms at rest. Vzz is the tensor's principal value of largest size. A coupling is the size of eQVzz/h, for the isotope's tabulated quadrupole moment Q (Stone, IAEA, INDC(NDS)-0833, 2021). A site's number counts its element's sites in the structure's order.", "The gradients are those of the magnetic state, whose order, uneven filling of the orbitals or slight distortion can give a site a gradient or an asymmetry that the structure's symmetry forbids. Where it makes a site's atoms differ, the largest is given. An NQR line leaves out the hyperfine field of that order, which would split it.", "The remaining notes are on the crystal's structure and ground state.", "Without a U, r²SCAN+rVV10 can turn an insulating sulfide or selenide with moments into a metal, as r²SCAN did GaV₄S₈ in our tests, though most such metals had no gap in HSE06 either.", "r²SCAN+rVV10 can give a metal moments that are too large, or that the real one lacks, and can choose the wrong order."], "caution": "Some of these results are doubtful; see the notes after them.", "structure": {"cell": {"a": 6.748, "c": 18.057}, "sites": [["Nb", "9d", 0.5, 0, 0.5], ["V", "3b", 0, 0, 0.5], ["S", "6c", 0, 0, 0.2511], ["S", "18h", 0.164, 0.836, 0.582]], "relaxed_in": "r²SCAN+rVV10", "starting_structure": "a calculated one from the Alexandria database"}, "values": {"sites": {"Nb": {"Vzz_1e21_V_per_m2": -6.5, "asymmetry": 0.09, "isotope": "93Nb", "quadrupole_coupling_size_MHz": 50.3, "highest_NQR_line_MHz": 8.38}, "V": {"Vzz_1e21_V_per_m2": -2.33, "asymmetry": 0.52, "isotope": "51V", "quadrupole_coupling_size_MHz": 2.93, "highest_NQR_line_MHz": 0.61}, "S1": {"Vzz_1e21_V_per_m2": -2.06, "asymmetry": 0.11, "isotope": "33S", "quadrupole_coupling_size_MHz": 3.45, "highest_NQR_line_MHz": 1.73}, "S2": {"Vzz_1e21_V_per_m2": -1.88, "asymmetry": 0.64, "isotope": "33S", "quadrupole_coupling_size_MHz": 3.16, "highest_NQR_line_MHz": 1.68}}}, "ground_state": {"method": "r²SCAN+rVV10", "program": "dft", "energy_above_hull_meV_per_atom": 64, "magnetic_order": "antiferromagnetic"}, "notes_on_the_results": {"notes": ["Among the atoms of Nb, Vzz lies along 3 different directions.", "By Löwdin's projections, Nb's d orbitals hold 3.92 electrons, and dxy + dx²−y² − (dxz + dyz)/2 − dz² is −0.09, with z along the axis of Vzz. These counts move charge from anions to cations, so they compare only between sites with like neighbours, and to about 0.03 electron. A positive imbalance makes Vzz more positive, but uneven p orbitals, which aren't counted, often outweigh it.", "At V, S1 and S2, a coarser mesh of k-points may change the gradient by up to a quarter, or by 0.04 × 10²¹ V/m² where it is small.", "The remaining notes are on the crystal's structure and ground state.", "A non-collinear magnetic order, of which none was calculated, is likely to be lower."]}, "run_times": {"this_property": ["r²SCAN+rVV10 single point with electric field gradients, 2 runs (24 atoms, spin-polarised): 91 s (200 k-points) and 3.0 min (420 k-points) on 16 vCPUs (AMD EPYC).", "r²SCAN+rVV10 single point (24 atoms, 200 k-points, spin-polarised): 1.8 min on 16 vCPUs (AMD EPYC).", "Together these used 1.7 vCPU-hours."]}}